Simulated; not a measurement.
{"formula": "Ca2Bi2Se5", "space_group": "P-3m1", "property": "point defect", "of": {"defect": "interstitial H"}, "method": {"name": "r²SCAN+rVV10 supercell at one k-point, searched from several starting structures in PBEsol, corrected for its size, and set against HSE06's band edges", "program": "VASP 6.6.1, with our DFT code for the band edges and the permittivity, and pydefect 0.10.1 for the correction", "known_error": "Hydrogen's levels were 0.07 eV from measured ones on average in eight semiconductors; formation energies were 0.5 eV off for Schottky and Frenkel pairs, nearly all in halides, and a like calculation of neutral oxygen vacancies was 0.8 eV off."}, "notes": ["Charges from +1 to −1 were calculated, in a supercell of 63 atoms whose images lie 11.0 Å apart. There, at one mean-value k-point, away from Γ, VASP relaxed eleven defect structures with PBEsol, and then, with r²SCAN+rVV10, the best at each charge that the defect held. A relaxation stops, often at its first step in the second functional, once it is predicted to gain under 4 meV more in the first or 8 meV in the second, and that gain is counted. One that runs out of steps may have up to 50 meV left. The size correction (after Kumagai and Oba) uses a static permittivity of 12 to 37 by axis.", "H₂ is taken as no richer than at 1000 K and 1 bar, and all else is at 0 K.", "Only its likeliest places were calculated, so a lower one may have been missed. Only the nearest neighbours are listed, so longer bonds may be left out.", "The remaining notes are on the crystal's structure and ground state.", "The ground state's two gaps alone don't show whether spin–orbit coupling has inverted the bands.", "Without spin–orbit coupling, the gap in r²SCAN+rVV10 of a compound of Pb, Bi or Po can be far wider than the real one, as it is in PbTe and Bi₂Te₃.", "With spin–orbit coupling a gap in r²SCAN+rVV10 is usually too narrow, unless the bands are inverted, so it needn't be nearer the real one than the gap without."], "caution": "Some of these results are doubtful; see the notes after them.", "values": {"host_band_gap_eV": 1.44, "stable_charges": [1, -1], "transition_levels": [{"charges": "+1/-1", "above_valence_band_eV": 1.06, "below_conduction_band_eV": 0.38}], "formation_energy_with_fermi_level_at_valence_band_top_eV": {"+1": 0.57, "-1": 2.69}, "formation_energy_with_fermi_level_in_mid_gap_eV": 1.29, "growth_for_these_energies": {"favours_the_defect": "most", "chemical_potentials_from_elements_at_0_K_eV": {"H": -0.71}, "in_equilibrium_with": ["H₂ gas at 1000 K and 1 bar"]}}, "structure": {"cell": {"a": 4.163, "c": 16.638}, "sites": [["Ca", "2d", "1/3", "2/3", 0.1027], ["Bi", "2c", 0, 0, 0.3227], ["Se", "1a", 0, 0, 0], ["Se", "2d", "1/3", "2/3", 0.4147], ["Se", "2d", "1/3", "2/3", 0.7955]], "relaxed_in": "r²SCAN+rVV10", "starting_structure": "a calculated one, made by putting other elements into a structure from the Materials Project or the Crystallography Open Database and relaxing it with the learned potential PET-OMat"}, "ground_state": {"method": "r²SCAN+rVV10", "program": "our DFT code", "energy_above_hull_meV_per_atom": 15, "magnetic_order": "none"}, "notes_on_the_results": {"notes": ["Aligned by the mean electrostatic potential, HSE06's valence-band top lies 0.20 eV below r²SCAN+rVV10's, and its conduction-band bottom 0.05 eV above r²SCAN+rVV10's, whose gap is 1.19 eV with the supercell's settings. These values leave out spin–orbit coupling, which narrows the ground state's gap by 0.69 eV. Unless it is said below, a deep level stays put while those edges move, so its depth changes by that edge's shift.", "The level (+1/−1) takes more than one electron at once (negative U), and there the charge 0 lies 0.37 eV higher with its electron self-trapped (and its self-interaction taken out).", "At a charge of +1, it has 1 Se at 1.56 Å. At a charge of −1, it has 1 Bi at 1.81 Å, and one Bi atom has moved 0.9 Å towards it.", "These further numbers aren't settled. The distortion that traps the electron costs 0.54 eV, so that its light would peak at 0.88 eV.", "With the Fermi level at the valence-band top, the formation energy is 2.00 eV at a charge of 0. By these runs that charge is never stable."]}, "run_times": {"this_property": ["Our DFT code, r²SCAN single point, 2 runs (9 atoms): 6 s (36 k-points) and 13 s (225 k-points) on 4 vCPUs (AMD EPYC).", "Our DFT code, r²SCAN single point with band energies, 2 runs (9 atoms, 36 k-points): 7 s (bands at 5 k-points) and 18 s (bands at 59 k-points) on 4 vCPUs (AMD EPYC).", "Our DFT code, HSE06 single point (9 atoms, 98 k-points): 47 s on 16 vCPUs (AMD EPYC).", "Our DFT code, r²SCAN single point with band energies (9 atoms, 98 k-points, bands at 4 k-points): 9 s on 4 vCPUs (AMD EPYC).", "Our DFT code, r²SCAN DFPT Γ-point phonons, permittivity and Born charges with their ground state (9 atoms, 144 k-points, further k-points of its own for the field's response): 55 s on 16 vCPUs (AMD EPYC).", "pydefect, finite-size charge corrections, 17 runs: 2 to 4 s each on 4 vCPUs (AMD EPYC), summing to 54 s.", "Its runs, timed or not, include those on the perfect crystal, and any on an element, but not those behind its hull of competing phases."]}}